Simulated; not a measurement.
{"property": "capture of carriers at a defect's level", "host": "β-Si₃N₄", "formula": "Si3N4", "space_group": "P6_3/m", "defect": "an interstitial O", "symbol": "O_i", "level": "(+1/0)", "method": "Every value is calculated by DFT, and not measured, in our plane-wave PAW DFT code. Each is under its method's name: the screened hybrid HSE06; DD-r²SCAN, which is r²SCAN with a share of 1/ε∞ = 0.248 of unscreened exact exchange; the middle-range hybrid HISS; or plain r²SCAN, whose gap is too narrow. The cell has 168 sites, on r²SCAN's lattice, with one mean-value k-point and smooth cutoffs centred on 510 eV (HSE06 and HISS) and 540 eV (DD-r²SCAN and r²SCAN). Each charge's start came from a search of many sites, shapes and spins in r²SCAN and HSE06, on an earlier build. HSE06 relaxed those starts. To find two states that a downhill path joins, one charge's structure is then given the other charge and relaxed. Each method relaxed both states at those spins, and followed each along the line through the minima, with closed shells kept unpolarised. Lower electronic states were searched for at both minima's structures, and not at the other points. The points take a looser SCF tolerance than the default, which moved a test's energy by under 0.2 meV. Where the carrier leaves its orbital on the defect, the difference of the two curves is extended as a straight line. Levels have Kumagai and Oba's correction (Phys. Rev. B 89, 195205), and count from that method's own band edges. The ions beyond the cell are added, as a second vibration that a point charge displaces, to the relaxation energies, Huang–Rhys factors, light, barriers and cross-sections. Cross-sections follow Alkauskas, Yan and Van de Walle (Phys. Rev. B 90, 075202), on each method's anharmonic curves. All take HSE06's electron–phonon coupling with the bands within 26 meV of the edge, uncorrected for the cell's charge, and a point charge's Sommerfeld factor at HSE06's harmonic mean mass. That analysis is by our own code. There is no spin–orbit coupling, dispersion term, vibrational entropy or narrowing of the gap by vibrations.", "lab_check": {"result": "This kind missed most of the marks that were set before it was compared with measurements. Only its levels passed. The figures are HSE06's, mostly for Si, Ge and GaN, and no gate oxide or silicon nitride was checked.", "levels": "Passed in HSE06 and DD-r²SCAN, and missed in the other two. 55 of 57 were found, and missed by 0.13 eV on average (10% of the gap), and by up to 0.67. DD-r²SCAN's missed by 0.13, HISS's by 0.18 and r²SCAN's by 0.28. Differences within a host missed by 0.14 eV, which is 90% of their mean size, though those over 0.2 eV had the right sign in 93% of pairs. The only three in oxides (Ga₂O₃ and ZnO) were all about 0.4 eV too shallow (34 to 71% of their depth). HSE06's gaps of GaN and AlN are 8% too narrow, and the other hybrids' 5 to 16% too wide. Oxides' gaps may be further off.", "relaxation_energies": "Missed. 20 were too large by 0.17 eV on average (53% of the measured mean), as an offset and not a factor, and the other hybrids' were larger still. In GaN about 0.07 eV of that comes from how the measured ones are defined. Changes within a host were good to 28%, and those over 0.1 eV had the right sign in 96% of pairs. Ten phonon energies were 37% too low, largely as they leave out the ions beyond the cell.", "light": "Missed. All 16 energies were too low, by 0.45 eV on average (17%; DD-r²SCAN's missed by 12% and HISS's by 11%) and by up to 1.3 in ZnO, though changes over 0.2 eV within a host all had the right sign. Ten widths in GaN were within 11% on average, but their order was unreliable.", "cross_sections": "Missed badly. 30 of 44 got a value. The 16 that release under three times their relaxation energy were off by a median factor of 10, and by up to 10⁵. The other 14 were off by a median factor of about 6,000, and by up to 10¹⁰ or more, nearly all too low, as were all 7 at attractive centres.", "barriers": "Missed. The cross-sections' own had a value for only 11, which missed by 0.02 eV on average, or as much as their size. Of the 16 classical barriers on the curves, 8 were under 0.1 eV, and the rest were 0.12 to 2.3 eV. So a high barrier or a small cross-section here doesn't show that the real capture is slow."}, "known_error": "A random sample, of 69 levels of 25 defects, was repeated in HSE06 in a cell about twice as large, at one k-point. In gaps over 2 eV the levels moved by 0.3% of the gap on average, the relaxation energies by 1.5% of their mean and the barriers by 5% of theirs. In narrower gaps those were 1.3%, 7% and 27%, the last mostly in a few cases. Cross-sections typically moved under twofold, but at worst by over 10⁵ (in Ge). By the later, fuller set of those repeats, about one in nine distances between the minima, and one in seven Huang–Rhys factors, moved by 10% or more. Searching 26 crossings in all coordinates changed their barriers by about 20% of their mean, and lowered 5 by over 0.1 eV. In a small cell, VASP's HSE06 repeated 172 sums of the two relaxation energies to 0.3% of their mean in the wider gaps, and to 0.5% in the narrower. In one more it ended in another electronic state, and was 55% higher. A barrier that rests on an extended curve is rough. Searching 61 defects again, with three times the random moves, found a lower state at 7 of their 183 stable charges (4%).", "definitions": "Q is the mass-weighted distance along the straight line from the higher charge's minimum (x = 0) to the lower's (x = 1). A charge's relaxation energy is its energy at the other's structure above its own minimum. Its phonon energy is from the cell's curvature along Q about that minimum, and its Huang–Rhys factor counts the phonons in its relaxation. A barrier on the curves is the least classical energy at which the two states meet, with the carrier at its band's edge. Tunnelling or a crossing off the line can make a real activation energy far lower, and a repulsive centre's field adds to it. Marcus's is (released − λ)²/4λ, for the mean relaxation energy λ, where the two are within twofold. A capture is inverted if it releases more than the final charge's relaxation energy. Light's energies are vertical ones, between the level and that band's edge. They're given where they lie in the gap and both charges keep the carrier on the defect, and don't show that it glows. A width is at half height, for a Gaussian. It takes one vibration along the line for all those in the cell, and so is narrower than they would give wherever soft and stiff ones both take part. A cross-section is for direct capture by many phonons alone, into one final structure, and is the coefficient over √(3kT/m), with the density-of-states mass. It leaves out capture through excited or hydrogen-like states, other vibrations, Auger capture and light, so a real one can be far larger. The carrier is taken to be in its band, though many oxides trap holes by themselves. A host's atom between the sites, with an empty site beside it, has sometimes just swung aside by about 1 Å, with its bonds whole. A small v is a vacancy.", "notes_with_values_in_HSE06_unless_they_name_another_method": ["Some of these results are doubtful; see the notes after them."], "band_gap_eV": {"HSE06": 5.77, "DD-r²SCAN": 6.95, "HISS": 6.62, "r²SCAN": 4.99}, "level_above_valence_band_eV": {"HSE06": 0.78, "DD-r²SCAN": 1.33, "HISS": 1.21, "r²SCAN": 0.27}, "distance_between_the_minima_u½Å": {"HSE06": 1.32, "DD-r²SCAN": 1.33, "HISS": 1.35, "r²SCAN": 1.2}, "longest_move_of_an_atom_Å": {"HSE06": 0.16, "DD-r²SCAN": 0.17, "HISS": 0.18, "r²SCAN": 0.14}, "part_of_each_relaxation_energy_from_ions_beyond_the_cell_eV": 0.21, "states": [{"charge": 1, "net_spin_μB": 1, "structure_in_HSE06": "One O lies 0.85 Å from a 3-fold site of N, with 1 N at 1.29 Å and 1 Si at 1.65 Å. Of the host's other atoms, these have drawn apart: Si–N from 1.73 to 2.72 Å.", "relaxation_is_a_rough_one_from_an_extended_curve_in": "r²SCAN", "relaxation_energy_eV": {"HSE06": 0.92, "DD-r²SCAN": 1.03, "HISS": 1.11, "r²SCAN": 0.76}, "phonon_energy_meV": {"HSE06": 61, "DD-r²SCAN": 64, "HISS": 65, "r²SCAN": 58}, "Huang_Rhys_factor": {"HSE06": 13.0, "DD-r²SCAN": 14.0, "HISS": 15.0, "r²SCAN": 11.0}}, {"charge": 0, "net_spin_μB": 0, "structure_in_HSE06": "One O lies 0.99 Å from a 3-fold site of N, with 1 N at 1.38 Å and 1 Si at 1.61 Å. Of the host's other atoms, these have drawn apart: Si–N from 1.73 to 2.66 Å.", "relaxation_energy_eV": {"HSE06": 1.11, "DD-r²SCAN": 1.19, "HISS": 1.24, "r²SCAN": 0.94}, "phonon_energy_meV": {"HSE06": 67, "DD-r²SCAN": 70, "HISS": 70, "r²SCAN": 66}, "Huang_Rhys_factor": {"HSE06": 15.0, "DD-r²SCAN": 16.0, "HISS": 16.0, "r²SCAN": 13.0}}], "electron_capture": {"reaction": "O_i(+1) + e⁻ → O_i(0)", "centre": "attractive", "energy_released_eV": {"HSE06": 4.99, "DD-r²SCAN": 5.62, "HISS": 5.42, "r²SCAN": 4.72}, "barrier_on_the_curves_eV": {"HSE06": "over 2.5", "DD-r²SCAN": "over 2.5", "HISS": "over 2.5", "r²SCAN": "over 2.5"}, "Marcus's_barrier_eV": {"HSE06": "over 2.5", "DD-r²SCAN": "over 2.5", "HISS": "over 2.5", "r²SCAN": "over 2.5"}, "emitted_light_eV": {"HSE06": 3.88, "DD-r²SCAN": 4.43, "HISS": 4.18, "r²SCAN": 3.78}, "its_width_at_0_K_eV": {"HSE06": 0.7, "DD-r²SCAN": 0.73, "HISS": 0.74, "r²SCAN": 0.67}, "absorbed_light_that_frees_the_carrier_eV": {"DD-r²SCAN": 6.65, "HISS": 6.53}, "doubts_on_the_cross_section": "In HSE06 the capture releases over three times its relaxation energy, where one vibration gives far too little, and other routes usually take over. An attractive centre often captures much faster through its hydrogen-like states.", "direct_multiphonon_cross_section_at_300_K_cm²": {"HSE06": "under 1e-24", "DD-r²SCAN": "under 1e-24", "HISS": "under 1e-24", "r²SCAN": "under 1e-24"}, "in_HSE06": {"coupling_eV_per_u½Å": 0.006, "coupling_taken_at": "O_i(0)", "Sommerfeld_factor_at_300_K": 14.0}}, "hole_capture": {"reaction": "O_i(0) + h⁺ → O_i(+1)", "centre": "neutral", "energy_released_eV": {"HSE06": 0.78, "DD-r²SCAN": 1.33, "HISS": 1.21, "r²SCAN": 0.27}, "barrier_rests_on_an_extended_curve_in": "DD-r²SCAN, HISS and r²SCAN", "barrier_on_the_curves_eV": {"HSE06": 0.01, "DD-r²SCAN": 0.03, "HISS": 0.0, "r²SCAN": 0.09}, "Marcus's_barrier_eV": {"HSE06": 0.01, "DD-r²SCAN": 0.01, "HISS": 0.0, "r²SCAN": 0.1}, "emitted_light_eV": {"DD-r²SCAN": 0.3, "HISS": 0.1}, "absorbed_light_that_frees_the_carrier_eV": {"HSE06": 1.89, "DD-r²SCAN": 2.52, "HISS": 2.45, "r²SCAN": 1.21}, "direct_multiphonon_cross_section_at_300_K_cm²": {"HSE06": 9.9e-15, "DD-r²SCAN": 7.1e-15, "HISS": 1e-14, "r²SCAN": 7e-16}, "its_range_among_the_hybrids_in_decades": 0.1, "in_HSE06": {"coupling_eV_per_u½Å": 0.055, "coupling_taken_at": "O_i(+1)", "Sommerfeld_factor_at_300_K": 1.0, "coefficient_at_300_K_cm³_per_s": 1.1e-07, "cross_section_cm²": {"150 K": 1.5e-14, "450 K": 7.5e-15}, "its_activation_energy_near_300_K_eV": -0.02}}, "agreement_between_methods": {"the_level_lies": {"in the gap's lower half": "HSE06, DD-r²SCAN, HISS and r²SCAN"}, "the_lower_barrier_on_the_curves_is": {"the hole's": "HSE06, DD-r²SCAN, HISS and r²SCAN"}, "the_electron's_capture_is": {"inverted": "HSE06, DD-r²SCAN, HISS and r²SCAN"}, "the_hole's_capture_is": {"not inverted": "HSE06 and r²SCAN", "inverted": "DD-r²SCAN and HISS"}, "range_of_λ_among_the_hybrids_as_percent_of_its_mean": 15}, "atoms_in_HSE06": {"orbital_that_takes_the_carrier": "By Löwdin's projections at x = 0.5 and one k-point, which can make like atoms differ, it has 50% on N1 (mostly p), 18% on O1 (mostly p) and 7% on N5 (mostly p), and 2% on the half of the atoms that is furthest from the defect.", "bonds_and_near_distances_that_change_most_Å_from_+1_to_0": ["Si3–N1 1.802 → 1.700", "Si2–N1 1.805 → 1.713", "N1–O1 1.290 → 1.377", "Si1–O1 1.654 → 1.608", "Si3–N6 1.700 → 1.727", "Si2–N3 1.711 → 1.738"], "columns": "atom | place at x = 0, in Å from the defect's middle | move to x = 1, in Å | moments at x = 0 and 1, in μB | Bader charges likewise", "nearest_atoms": ["O1 | 0.00 0.00 0.00 | -0.05 0.03 -0.15 | 0.23 0.00 | -0.96 -1.11", "N1 | 0.80 -0.82 0.59 | -0.03 0.00 -0.04 | 0.50 0.00 | -0.86 -1.38", "Si1 | -1.41 0.76 0.42 | 0.04 -0.01 -0.01 | 0.02 0.00 | 3.21 3.21", "Si2 | 2.31 0.17 0.52 | -0.10 -0.06 -0.02 | 0.02 0.00 | 3.19 3.20", "N2 | 0.41 -0.53 -2.41 | 0.02 -0.01 -0.08 | 0.01 0.00 | -2.36 -2.37", "Si3 | 0.28 -2.54 0.51 | 0.01 0.09 -0.01 | 0.03 0.00 | 3.18 3.20", "N3 | 1.89 1.83 0.50 | -0.01 -0.01 0.00 | 0.00 0.00 | -2.37 -2.38", "N4 | 2.92 -0.31 -0.99 | 0.03 0.03 -0.02 | 0.03 0.00 | -2.37 -2.39", "N5 | 0.43 -0.55 3.27 | -0.01 0.00 0.08 | 0.06 0.00 | -2.34 -2.38", "N6 | -0.59 -2.83 1.95 | 0.01 0.00 -0.01 | 0.01 0.00 | -2.39 -2.40"]}, "curves_in_HSE06": {"columns": "x | Q in u½Å | the cell's energy in eV above its own minimum, of O_i(+1) | of O_i(0). Brackets mark a point that the curve leaves out, as one charge's electrons are changing their state there or before it, and a dash one that wasn't obtained.", "points": ["-1.79 | -2.37 | 2.595 | 6.571", "-1.31 | -1.74 | 1.399 | 4.627", "-0.86 | -1.14 | 0.603 | 3.056", "-0.43 | -0.56 | 0.145 | 1.815", "0.00 | 0.00 | 0.000 | 0.905", "0.25 | 0.33 | 0.049 | 0.512", "0.50 | 0.66 | 0.191 | 0.229", "0.75 | 0.99 | 0.419 | 0.058", "1.00 | 1.32 | 0.713 | 0.000", "1.39 | 1.84 | (1.138) | 0.143", "1.80 | 2.38 | – | 0.604", "2.21 | 2.93 | – | 1.405", "2.64 | 3.50 | – | 2.605"]}, "host_crystal": {"primitive_cell_Å": ["0.0000 0.0000 -2.9061", "3.8027 -6.5865 0.0000", "-7.6055 0.0000 0.0000"], "supercell_matrix": [[0, 2, 1], [0, 1, -1], [-4, -1, 0]], "nearest_image_Å": 13.2, "means_over_directions_in_r²SCAN": {"optical_permittivity": 4.02, "static_permittivity": 7.75, "mean_longitudinal_optical_phonon_meV": 130}, "masses_of_one_band_and_valley_in_HSE06": {"electron": {"density_of_states": 0.71, "harmonic_mean": 0.47}, "hole": {"density_of_states": 1.0, "harmonic_mean": 0.96}}}, "notes_on_the_results": {"notes_with_values_in_HSE06_unless_they_name_another_method": ["This O_i(0) lies 0.69 eV above the lowest that was found at that charge, and so is metastable. The level between the two charges' lowest states is at 0.08 eV from the valence band's edge."]}, "run_times": ["HSE06 relaxation and search for lower electronic states in our DFT code, 2 runs (169 atoms): 139 to 353 s each on 32 vCPUs (AMD EPYC, Intel Xeon).", "HSE06 relaxation and search for lower electronic states in our DFT code, 2 runs (169 atoms): 18 to 24 s each on one H100.", "HSE06 in our DFT code: both charges' relaxations, the points of both curves, and the searches for lower electronic states (169 atoms): 131 s on one H100.", "HSE06 relaxation of the perfect supercell, and band edges in the primitive cell, in our DFT code (168 atoms): 12 s on one H200.", "HSE06 electron–phonon couplings with the band edges in our DFT code (169 atoms): 108 s on one H100.", "DD-r²SCAN in our DFT code: both charges' relaxations, the points of both curves, and the searches for lower electronic states (169 atoms): 152 s on one H100.", "DD-r²SCAN relaxation of the perfect supercell, and band edges in the primitive cell, in our DFT code (168 atoms): 16 s on one H200.", "HISS in our DFT code: both charges' relaxations, the points of both curves, and the searches for lower electronic states (169 atoms): 162 s on one H100.", "HISS relaxation of the perfect supercell, and band edges in the primitive cell, in our DFT code (168 atoms): 27 s on one H200.", "r²SCAN in our DFT code: both charges' relaxations, the points of both curves, and the searches for lower electronic states (169 atoms): 581 s on 32 vCPUs (AMD EPYC 9755).", "r²SCAN relaxation of the perfect supercell, and band edges in the primitive cell, in our DFT code (168 atoms): 9 s on 32 vCPUs (AMD EPYC)."]}